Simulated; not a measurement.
{"formula": "Li5Cr2V3O10", "space_group": "P-1", "property": "Bader charges", "method": {"name": "r²SCAN+U (U = 1 eV on Cr and 1 eV on V), with Bader's analysis of the density", "program": "our DFT code", "known_error": "In our tests on over 100 crystals, our DFT code's and VASP's mean charges of an element differed by 0.01 e in the median, and by about 0.3 e at most, in perchlorates, where our DFT code's match a calculation with all the electrons."}, "notes": ["A Bader charge is not an oxidation state: in a salt it's usually smaller, and in an alloy it also counts how the atoms share the space.", "Our own script averages the atoms' charges, and gives any maximum of the density on a bond between two like atoms of a non-metal or metalloid to those atoms.", "The remaining notes are on the crystal's structure and ground state.", "In our tests on oxides, the gap in r²SCAN with a U missed measured ones by 0.5 eV on average, and was about as often too wide as too narrow.", "r²SCAN+U can choose the wrong magnetic order, or give one to a crystal that really has none."], "values": {"mean_charges_e": {"Li": 0.9, "Cr": 1.81, "V": 1.9, "O": -1.38}, "mean_basin_volumes_Å3": {"Li": 2.9, "Cr": 7.6, "V": 7.7, "O": 12.4}}, "structure": {"cell": {"a": 5.064, "b": 5.053, "c": 7.731, "alpha": 71.2, "beta": 71.16, "gamma": 80.18}, "sites": [["Li", "1a", 0, 0, 0], ["Li", "2i", 0.4847, 0.8804, 0.7293], ["Li", "2i", 0.4997, 0.2848, 0.9178], ["Cr", "2i", 0.0059, 0.4029, 0.19], ["V", "1h", 0.5, 0.5, 0.5], ["V", "2i", 0.0038, 0.8107, 0.39], ["O", "2i", 0.2314, 0.0507, 0.1635], ["O", "2i", 0.2307, 0.636, 0.9537], ["O", "2i", 0.2383, 0.8287, 0.556], ["O", "2i", 0.2359, 0.4442, 0.357], ["O", "2i", 0.2477, 0.2639, 0.7337]], "relaxed_in": "r²SCAN+U (U = 1 eV on Cr and 1 eV on V)", "starting_structure": "a calculated one from the Materials Project"}, "ground_state": {"method": "r²SCAN+U", "program": "our DFT code", "energy_above_hull_meV_per_atom": 33, "magnetic_order": "antiferromagnetic"}, "run_times": {"this_property": ["Our DFT code, r²SCAN+U single point with Bader charges (40 atoms, 120 k-points, spin-polarised): 3.3 min on 16 vCPUs (Intel Xeon)."]}}